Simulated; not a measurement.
{"formula": "Ba3Ir4Zn2", "space_group": "C2/m", "property": "plasma frequency and Fermi velocity", "method": {"name": "r²SCAN", "program": "The DFT code and BoltzTraP2 26.3.1", "known_error": "In our tests on 28 metals, its plasma frequencies missed the measured ones by 13% in the median and were mostly too high, most of all in the magnets Fe and FeSn, at 1.7 and 2.6 times the measured."}, "notes": ["BoltzTraP2 interpolated the bands from 2023 irreducible k-points. The sums over the Fermi surface are at 300 K, without spin–orbit coupling. The plasma frequency is Drude's, unscreened. All electrons are taken to have one mean free path λ, which isn't calculated. Correlations that make electrons heavier are left out.", "These are the figures of the magnetic order that is given, and can change much with that order.", "The remaining notes are on the crystal's structure and ground state.", "The magnetic orders were compared without spin–orbit coupling, which is strong on Ir, and can change which is lowest."], "caution": "The crystal's structure or ground state is in some doubt; see the notes after the results.", "values": {"plasma_frequency_eV": 2.51, "rms_fermi_velocity_1e5_m_per_s": 3.08, "resistivity_times_mean_free_path_1e-16_ohm_m2": 28.1, "lowest_plasma_frequency_eV": 1.6, "highest_plasma_frequency_eV": 2.97, "resistivity_times_mean_free_path_along_best_axis_1e-16_ohm_m2": 20.0, "resistivity_times_mean_free_path_along_worst_axis_1e-16_ohm_m2": 70.7, "spin_polarisation_of_current_percent": 21}, "structure": {"cell": {"a": 11.605, "b": 4.467, "c": 8.795, "beta": 106.39}, "sites": [["Ba", "2a", 0, 0, 0], ["Ba", "4i", 0.3744, 0, 0.6267], ["Ir", "4i", 0.0825, 0, 0.6286], ["Ir", "4i", 0.2347, 0, 0.9223], ["Zn", "4i", 0.3302, 0, 0.2268]], "relaxed_in": "r²SCAN", "starting_structure": "a calculated one from the Alexandria database"}, "ground_state": {"method": "r²SCAN", "program": "dft", "energy_above_hull_meV_per_atom": 60, "magnetic_order": "ferromagnetic", "kind_of_order_is_decided_in_this_method": false}, "notes_on_the_results": {"notes": ["The plasma frequency is 2.97 eV at 23° from the normal to the ab plane, 2.74 along b and 1.60 at 8° from [10−1], with a root mean square of 2.51.", "The resistivity times λ is 20.0 × 10⁻¹⁶ Ω m² at 23° from [101], 23.4 along b and 70.7 at 7° from [10−1], with a harmonic mean of 28.1.", "The mean plasma frequency is 1.95 eV for the majority spin and 1.58 eV for the minority spin, which add in squares. In these sums the two spins have 0.21 and 0.41 states per eV and atom, with root-mean-square velocities of 4.10 and 2.39 × 10⁵ m/s. With one relaxation time, the current's spin polarisation is 21%, in favour of the majority spin.", "The remaining notes are on the crystal's structure and ground state.", "The magnetic order is undecided, since the lowest states are too close to rank with confidence. DFT often gives a metal weak moments that the real one lacks, so this one's may not be real.", "Spin–orbit coupling takes the ground state's largest spin moment from 0.35 to 0.21 μB."]}, "run_times": {"this_property": ["r²SCAN single point with band energies, 9 runs (9 atoms, 480 k-points, spin-polarised): from 29 s (bands at 112 k-points) to 59 s (bands at 320 k-points) on 16 vCPUs (AMD EPYC), summing to 7.4 min.", "BoltzTraP2, band interpolation and Boltzmann transport, 4 runs (9 atoms, 10 bands): from 5 s (112 irreducible k-points) to 26 s (2,023 irreducible k-points) on 4 vCPUs (AMD EPYC), summing to 44 s.", "Together these used 2.0 vCPU-hours."]}}